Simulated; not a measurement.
{"formula": "WTeSe", "space_group": "P-6m2", "property": "phonon spectrum", "method": {"name": "harmonic phonons by finite displacements in r²SCAN+rVV10", "program": "The DFT code for the forces and phonopy 4.13 for the interpolation, with our own scripts for the force constants and sums", "known_error": "In our tests of r²SCAN on insulators without moments, the highest optical frequency at Γ, without any longitudinal shift, was typically 1.3% from the measured one (91 crystals) and the entropy at 298 K 1.2% (62), with nine in ten within about 6 and 4%, but one soft polar mode was 30% too low."}, "notes": ["The force constants are from frozen waves at 4 distinct wavevectors, on a superlattice that is at least 6 Å across.", "The LO–TO splitting is from Born charges and ε∞ found by perturbation theory with r²SCAN.", "The sums over the modes are given whether or not the crystal survives to each temperature, and leave out anharmonicity and thermal expansion.", "An instability between the calculated wavevectors could be missed, as could a weak one to a uniform strain.", "The Debye temperature is that of a Debye spectrum with the same mean frequency, and can lie far from the usual one, which rests on the sound waves.", "The dispersion's lines are in the reciprocal axes of the conventional cell, and run from Γ up to the wave that doubles the primitive cell. A point with * is interpolated, which is least sure for the lowest branches, and can make a real mode imaginary. At ζ = 0 the longitudinal modes have their shift for that direction. On a superlattice under 10 Å across, a low mode with * can be off by half or more, as one was in our test of HfVGe.", "The values leave out spin–orbit coupling.", "The remaining notes are on the crystal's structure and ground state.", "The ground state's two gaps alone don't show whether spin–orbit coupling has inverted the bands.", "Without spin–orbit coupling, a narrow gap in r²SCAN+rVV10 of a compound of Sb, Te, Hg or Tl can be too wide as well as too narrow.", "With spin–orbit coupling a gap in r²SCAN+rVV10 is usually too narrow, unless the bands are inverted, so it needn't be nearer the real one than the gap without."], "caution": "Some of these results are doubtful; see the notes after them.", "values": {"has_imaginary_modes": false, "highest_frequency_cm-1": 297, "optical_frequencies_at_gamma_cm-1": [22, 22, 35, 125, 125, 169, 169, 183, 202, 202, 237, 237, 249, 251, 297], "frequencies_at_zone_boundary_cm-1": {"A": [14, 14, 16, 16, 23, 26, 125, 125, 169, 169, 183, 202, 202, 237, 237, 249, 252, 297], "M": [76, 79, 93, 111, 117, 127, 144, 166, 184, 185, 202, 202, 214, 217, 225, 228, 242, 256], "L": [76, 80, 93, 114, 114, 127, 144, 166, 184, 185, 202, 202, 214, 217, 225, 228, 242, 256]}, "dispersion_cm-1": {"(ζ, 0, 0)": {"ζ = 0": [0, 0, 0, 22, 22, 35, 125, 125, 169, 169, 183, 202, 205, 237, 238, 249, 251, 297], "ζ = 1/8*": [31, 35, 39, 45, 47, 54, 128, 137, 172, 176, 177, 202, 212, 230, 236, 246, 254, 289], "ζ = 1/4*": [56, 65, 70, 72, 76, 95, 135, 157, 170, 177, 191, 202, 217, 220, 233, 236, 258, 271], "ζ = 3/8*": [73, 80, 86, 97, 102, 120, 142, 166, 177, 182, 201, 202, 215, 217, 227, 229, 250, 257], "ζ = 1/2": [76, 79, 93, 111, 117, 127, 144, 166, 184, 185, 202, 202, 214, 217, 225, 228, 242, 256]}, "(ζ, ζ, 0)": {"ζ = 0": [0, 0, 0, 22, 22, 35, 125, 125, 169, 169, 183, 202, 205, 237, 238, 249, 251, 297], "ζ = 1/6*": [68, 78, 78, 79, 80, 102, 141, 159, 169, 181, 194, 201, 217, 218, 232, 232, 259, 264], "ζ = 1/4*": [75, 96, 104, 110, 112, 122, 157, 162, 172, 191, 198, 202, 208, 218, 223, 228, 242, 258], "ζ = 1/3*": [73, 109, 116, 118, 126, 130, 157, 166, 169, 195, 197, 200, 204, 218, 220, 228, 236, 257], "ζ = 1/2": [76, 79, 93, 111, 117, 127, 144, 166, 184, 185, 202, 202, 214, 217, 225, 228, 242, 256]}, "(0, 0, ζ)": {"ζ = 0": [0, 0, 0, 22, 22, 35, 125, 125, 169, 169, 183, 202, 202, 237, 237, 249, 251, 297], "ζ = 1/8*": [4, 4, 7, 21, 21, 35, 125, 125, 169, 169, 183, 202, 202, 237, 237, 249, 252, 297], "ζ = 1/4*": [8, 8, 13, 20, 20, 33, 125, 125, 169, 169, 183, 202, 202, 237, 237, 249, 252, 297], "ζ = 3/8*": [12, 12, 18, 18, 19, 29, 125, 125, 169, 169, 183, 202, 202, 237, 237, 249, 252, 297], "ζ = 1/2": [14, 14, 16, 16, 23, 26, 125, 125, 169, 169, 183, 202, 202, 237, 237, 249, 252, 297]}}, "density_of_states": {"bin_width_cm-1": 20, "percent_of_modes": [0, 2, 3, 9, 8, 9, 5, 5, 11, 8, 17, 12, 9, 1, 1]}, "mean_frequency_cm-1": 165, "mean_frequency_by_element_cm-1": {"W": 154, "Te": 151, "Se": 192}, "debye_temperature_of_the_mean_frequency_K": 317, "widest_gap_cm-1": 0, "zero_point_energy_meV_per_atom": 30.8, "vibrational_free_energy_meV_per_atom": {"50 K": 30, "100 K": 26, "200 K": 7, "298 K": -23, "600 K": -158, "1000 K": -397}, "vibrational_entropy_J_per_K_mol_atoms": {"50 K": 3.6, "100 K": 11.4, "200 K": 24.8, "298 K": 33.9, "600 K": 50.8, "1000 K": 63.4}, "isochoric_heat_capacity_J_per_K_mol_atoms": {"50 K": 7.0, "100 K": 15.8, "200 K": 21.9, "298 K": 23.5, "600 K": 24.6, "1000 K": 24.8}, "isochoric_specific_heat_at_298_K_J_per_g_K": 0.181, "mean_on_site_force_constant_N_per_m": {"W": 316, "Te": 191, "Se": 187}, "rms_displacement_along_one_axis_at_298_K_Å": {"W": 0.07, "Te": 0.075, "Se": 0.076}, "rms_displacement_along_one_axis_at_0_K_Å": {"W": 0.029, "Te": 0.033, "Se": 0.037}, "rms_displacement_by_axis_at_298_K_Å": {"W": {"c": 0.066, "perpendicular to c": 0.073}, "Te": {"c": 0.074, "perpendicular to c": 0.076}, "Se": {"c": 0.072, "perpendicular to c": 0.078}}}, "structure": {"cell": {"a": 3.412, "c": 13.705}, "sites": [["W", "1a", 0, 0, 0], ["W", "1d", "1/3", "2/3", 0.5], ["Te", "2g", 0, 0, 0.365], ["Se", "2h", "1/3", "2/3", 0.1188]], "relaxed_in": "r²SCAN+rVV10", "starting_structure": "a calculated one from the Alexandria database"}, "ground_state": {"method": "r²SCAN+rVV10", "program": "dft", "energy_above_hull_meV_per_atom": 49, "magnetic_order": "none"}, "notes_on_the_results": {"notes": ["The optical frequencies at Γ are without the shift of the longitudinal modes, which takes none above the highest.", "The zone's boundary is listed only where a wave doubles the cell. The softest mode there has 58% of its kinetic energy on Te and 42% on W, and moves the atoms mostly perpendicular to c.", "The spectrum has no gap wider than 6 cm⁻¹.", "The displacements are rough, since they rest on long waves that slide layers, chains or molecules past one another.", "The remaining notes are on the crystal's structure and ground state.", "Another structure of this formula, one from Alexandria in space group C2/m, lies 34 meV per atom below the crystal."]}, "run_times": {"this_property": ["r²SCAN+rVV10 single point (6 atoms, 576 k-points): 34 s on 4 vCPUs (Intel Xeon).", "r²SCAN+rVV10 single point, 23 runs: from 10 s (6 atoms, 576 k-points) to 74 s (12 atoms, 288 k-points) on 16 vCPUs, summing to 18 min.", "r²SCAN DFPT permittivity and Born charges with their ground state (6 atoms, 363 k-points, 900-point k-mesh for the density and further k-points of its own for the field's response): 54 s on 16 vCPUs (Intel Xeon).", "phonopy, phonon spectrum and thermal properties from given force constants (6 atoms): 2 s on 4 vCPUs (Intel Xeon).", "phonopy, phonon density of states from given force constants (6 atoms): 1 s on 4 vCPUs (Intel Xeon).", "phonopy, phonon dispersion from given force constants (6 atoms): 1 s on 4 vCPUs (Intel Xeon).", "Together these used 5.1 vCPU-hours."]}}